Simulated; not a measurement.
{"formula": "Am(CO3)F", "space_group": "P-62m", "property": "a calculation that gave no result", "of": {"calculation": "the phonons' Boltzmann equation", "settings": {"functional": "r2SCAN", "temperature": 300, "grain": 100}}, "method": {"name": "the phonons' Boltzmann equation, for the crystal as relaxed in r²SCAN", "program": "dft"}, "notes": ["The remaining notes are on the crystal's structure and ground state.", "Nearly all the compounds of Am from which the hull is built are copies of like elements' compounds, so a missing competing phase is likelier than usual.", "A partly filled 5f shell has several states in r²SCAN, and a calculation can end in one that is up to 0.1 eV per atom above the lowest, with another gap and another ranking of the magnetic orders. In our tests against measurement, r²SCAN bound trivalent americium too weakly, by about 0.8 eV for each Am atom, and tetravalent by 0.4. So it can make americium divalent where it really isn't.", "The ground state's moments on americium are the spins alone, without the orbital moments that spin–orbit coupling brings. In trivalent americium, the usual kind, the orbital moment cancels the spin, so americium may really have no moment.", "r²SCAN puts the filled 5f levels of americium too high and the empty ones too low, so the real gap may be much wider than r²SCAN's, as it was by 1.5 to 2 eV in our tests of three dioxides.", "r²SCAN can choose the wrong magnetic order, or give one to a crystal that really has none."], "caution": "The crystal's structure or ground state is in some doubt; see the notes after the results.", "structure": {"cell": {"a": 7.119, "c": 4.849}, "sites": [["Am", "3f", 0.3245, 0, 0], ["C", "3g", 0.6061, 0, 0.5], ["O", "3g", 0.4251, 0, 0.5], ["O", "6i", 0.6916, 0, 0.2682], ["F", "1a", 0, 0, 0], ["F", "2c", "1/3", "2/3", 0]], "relaxed_in": "r²SCAN", "starting_structure": "a guess, made by putting other elements into another crystal's structure, with its cell estimated from like compounds, by learned potentials and a fit to DFT's volumes"}, "ground_state": {"method": "r²SCAN", "program": "dft", "energy_above_hull_meV_per_atom": 0, "magnetic_order": "ferrimagnetic", "kind_of_order_is_decided_in_this_method": false}, "notes_on_the_results": {"notes": ["The conductivity isn't settled, since in 4 of the 39 pairs of displaced supercells the electrons settled with other magnetic moments than the crystal's at rest.", "The remaining notes are on the crystal's structure and ground state.", "The magnetic order is undecided, since the lowest states are too close to rank with confidence.", "The gap depends on the order: in r²SCAN and on the same k-points, another state, with a net moment of 6.0 μB per formula unit, has a gap that is 0.20 eV narrower.", "In its magnetic order, a distortion shifts atoms by up to 0.02 Å, which is averaged out in the structure that is given."]}, "run_times": {"this_calculation": ["Drawing of randomly displaced supercells: 2 s on 4 vCPUs (AMD EPYC).", "r²SCAN single point, 71 runs (spin-polarised): from 2.5 min (54 atoms, 24 k-points) to 1.8 h (90 atoms, 50 k-points) on 16 vCPUs, summing to 19 h.", "r²SCAN single point, 12 runs (spin-polarised): from 12 min (72 atoms, 18 k-points) to 92 min (90 atoms, 18 k-points) on 32 vCPUs, summing to 6.1 h.", "r²SCAN single point, with its SCF unconverged, 3 runs (spin-polarised): from 7.9 min (72 atoms, 20 k-points) to 14 min (90 atoms, 18 k-points) on 16 vCPUs (AMD EPYC), summing to 32 min.", "Together these used 517 vCPU-hours."]}}